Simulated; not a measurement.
{"material": "amorphous Al₀.₈Nb₀.₂O₁.₇ on Si", "family": "amorphous insulators on silicon, germanium and other cubic channels", "design": {"channel": "Si", "host": "Al", "guest": "Nb", "share": 0.2, "nitrogen": 0}, "what": "band alignment of amorphous Al₀.₈Nb₀.₂O₁.₇ and Si(001), as the mean of 10 stacks", "method": "A stack is periodic, with two abrupt interfaces on Si(001), and has no native oxide, interlayer or hydrogen. No fixed charge is added. The insulator has just enough extra anions to take the electrons of the faces' cut bonds. The insulator was melted and quenched between the faces by the learned potential PET-MAD, with every mass set to 25 u, under restraints that keep the channel whole, its back bonds free of anions, the anions apart and the film unpolarised. Then r²SCAN relaxed it for up to about eight steps at one k-point, with the channel's inner planes held, and lined up the two sides by the potentials at their atoms. The insulator's edges are medians over 6 cells of the glass alone, which PET-MAD quenched and r²SCAN relaxed. They are from PBE0 with 1/ε∞ of exact exchange, in one snapshot of PET-MAD's zero-point and 300 K vibrations. The channel's edges are HSE06's at r²SCAN's lattice, with the valence edge raised as spin–orbit coupling raises r²SCAN's. The code is our DFT code, but for the channel's lattice and spin–orbit shift and the glass's ε∞, which are VASP's. VASP is version 6.6.1, in our patched build r9 for the channel, and our patched build r10 for the permittivity. Stacks and cells of the glass are tested by their structures, with limits of our own, and those that fail are left out of the means. A stack fails if no chain of bonds leads through its insulator, if it holds a molecule of N₂, or if it partly crystallised. A cell of the glass fails for either of the last two reasons, and also counts as partly crystallised if neighbouring cations' bond-order vectors q₆ overlap by over 0.5 on average. One with a bond between two anions is also run in r²SCAN on 2×2×2 k-points, and fails unless it has a gap of at least 0.5 eV there. Any that fail several tests are counted under only one. The method's own check against measurements was made without these tests. In 1 of the 6 cells of the glass that count, the conduction edge passes over a different number of empty levels in the snapshot than at rest, so its shift with the vibrations is partly a change of level. PET-MAD gives forces in two ways, as the gradient of its energy and by a quicker direct prediction, which needn't agree with it. The glass alone was quenched with the gradient. The stacks, and the glasses in the method's own check against measurements, were quenched with the direct forces. On average, the middles of the stacks' films are 95% as dense as the glass. The optical permittivity is from r²SCAN in VASP.", "check_against_measurements": {"summary": "This method failed its check, against internal photoemission from one group on 12 channels and photoemission from seven groups on silicon. Between channels, a change in the insulator's conduction edge over the channel's valence edge was 0.68 eV off (root mean square), where 0.5 was allowed and predicting no change gives 0.70. A change of insulator was 0.69 eV off for electrons, against 0.64, and 0.87 for holes, against 0.92. Without silica, both were about twice as far off as predicting no change. Against internal photoemission, the conduction edges of insulators other than silica lay 0.5 eV too low on silicon, on average, and 0.5 eV too high on germanium. Barriers for holes were 0.7 eV too high on average, and Al₂O₃'s and HfO₂'s on silicon 0.9 to 2.3 eV too high. Nine of the alloy channels weren't compared, SiGe among them. The channel's gap, which the barrier for electrons subtracts, is unchecked, as are the density, the permittivity and the bonds.", "properties": {}}, "caveats": ["The potential feels no long-range field, and it sets where the ions near the interface end up, and so the interface's dipole. Melting eight pairs again in r²SCAN moved their mean barriers by up to 0.7 eV, and the standard errors leave that out.", "A stack has a gap if r²SCAN gives it over 0.3 eV at its one k-point. The others are averaged in, and the mean is unsound if they are the majority.", "By our own rule, a cell is partly crystallised if its cations' strongest Bragg peak is over half a perfect crystal's. Glassy ones have 0.15 to 0.4 of it, and some lie between.", "The hybrid's gaps of these glasses can miss those of real films by about 2 eV either way. Silica's is 9.9 eV against a measured 8.9 (Afanas'ev and Stesmans, 2000)."], "why_null": "On silicon, melts by this potential put the conduction edges of Al₂O₃, AlN and ZrO₂ 0.9 to 1.7 eV below those from internal photoemission, so such melts' barriers are left null where the cations are mostly Al or mostly Zr.", "against_photoemission": "This very pair wasn't compared. In the check's Al₂O₃ on Si, the insulator's conduction edge over the channel's valence edge is 1.37 eV below the median of 4 series of measurements (whose values span 0.6 eV), and the barrier for holes is 1.87 eV above the median of 6 series of measurements (whose values span 1.0 eV). This design may miss by another amount.", "percent_of_stacks_with_a_gap": 10.0, "channel_gap_ev": 1.117, "values": {"electron_barrier_ev": null, "hole_barrier_ev": null, "insulator_gap_ev": 6.587, "density_g_cm3": 3.214, "optical_permittivity": 2.945}, "standard_errors_of_sampling": {"electron_barrier_ev": null, "hole_barrier_ev": null, "insulator_gap_ev": 0.131, "density_g_cm3": 0.069, "optical_permittivity": 0.051}, "standard_deviation_between_stacks_ev": 0.147, "with_the_glass_edges_from": {"r2scan": {"electron_barrier_ev": null, "hole_barrier_ev": null}, "hse06": {"electron_barrier_ev": null, "hole_barrier_ev": null}, "dielectric_dependent_pbe0_at_rest": {"electron_barrier_ev": null, "hole_barrier_ev": null}}, "tests_of_the_structures": {"stacks": {"calculated": 10, "passed": 10}, "cells_of_the_glass": {"calculated": 6, "passed": 6}}, "definitions": "The barrier for holes is the channel's valence edge less the insulator's, and that for electrons is the insulator's conduction edge less the channel's. By our own rule, the glass's valence edge passes over one filled level for every 20 anions, which in oxides usually puts it 0.2 to 0.7 eV under the highest, and with nitrogen can put it further. Its conduction edge passes over up to as many empty levels that are spread over fewer than ten atoms.", "run_times": ["r²SCAN and HSE06 on the channel's crystal in our DFT code (8 atoms): 26 s on 16 vCPUs (Intel Xeon).", "melt and quench of the insulator on the channel with PET-MAD, 10 runs (239 atoms): 558 to 2,643 s each on 16 vCPUs (AMD EPYC, Intel Xeon).", "r²SCAN relaxation of the stack in our DFT code, 10 runs (239 atoms): 148 to 268 s each on 16 vCPUs (Intel Xeon).", "melt, quench and vibrations of the glass with PET-MAD, on its energy's gradient, 6 runs (119 atoms): 3,544 to 3,651 s each on 4 vCPUs (AMD EPYC).", "r²SCAN relaxation of the glass in our DFT code, 6 runs (119 atoms): 102 to 471 s each on 16 vCPUs (AMD EPYC, Intel Xeon).", "levels of the glass in our DFT code, once with HSE06 and twice with dielectric-dependent PBE0, 6 runs (119 atoms): 171 to 263 s each on 16 vCPUs (AMD EPYC)."]}